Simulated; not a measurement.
{"formula": "Fr3CrF7", "space_group": "Pbam", "property": "electric field gradients and quadrupole couplings", "method": {"name": "r²SCAN+U (U = 1 eV on Cr)", "program": "dft", "known_error": "In our tests on 74 crystals, none a known magnet or with a U, 83 quadrupole couplings lay typically 10% from the measured ones, but small ones can be far off, and in four salts with nearly degenerate d orbitals Fe's Mössbauer splittings were mostly 1.6 to 3 times too large."}, "notes": ["The gradients are for atoms at rest. Vzz is the tensor's principal value of largest size. A coupling is the size of eQVzz/h, for the isotope's tabulated quadrupole moment Q (Stone, IAEA, INDC(NDS)-0833, 2021). A site's number counts its element's sites in the structure's order.", "We haven't compared a gradient at Fr1 and Fr2 with measurement, so the known error doesn't cover it.", "The gradients are those of the magnetic state, whose order, uneven filling of the orbitals or slight distortion can give a site a gradient or an asymmetry that the structure's symmetry forbids. Where it makes a site's atoms differ, the largest is given. An NQR line leaves out the hyperfine field of that order, which would split it.", "The values leave out spin–orbit coupling.", "The remaining notes are on the crystal's structure and ground state.", "Nearly all the compounds of Fr from which the hull is built are copies of like elements' compounds, so a missing competing phase is likelier than usual.", "In our tests on five chlorides and bromides, the gap in r²SCAN with a U was up to 1.5 eV too narrow. We have tested no fluoride, whose gap may be several eV too narrow.", "r²SCAN+U can choose the wrong magnetic order, or give one to a crystal that really has none.", "With a U, an order of the d orbitals can distort a crystal far more than it really does."], "caution": "The crystal's structure or ground state is in some doubt; see the notes after the results.", "structure": {"cell": {"a": 8.471, "b": 8.531, "c": 6.412}, "sites": [["Fr", "2a", 0, 0, 0], ["Fr", "4h", 0.1909, 0.3086, 0.5], ["Cr", "2c", 0, 0.5, 0], ["F", "2b", 0, 0, 0.5], ["F", "4g", 0.1503, 0.3462, 0], ["F", "8i", 0.1091, 0.6055, 0.2029]], "relaxed_in": "r²SCAN+U (U = 1 eV on Cr)", "starting_structure": "a guess, made by putting other elements into another crystal's structure, with its cell estimated from like compounds, by learned potentials and a fit to DFT's volumes"}, "values": {"sites": {"Fr1": {"Vzz_1e21_V_per_m2": -4.56, "asymmetry": 0.72}, "Fr2": {"Vzz_1e21_V_per_m2": 6.51, "asymmetry": 0.65}, "Cr": {"Vzz_1e21_V_per_m2": 11.0, "asymmetry": 0.0, "Vzz_axis": "at 54° to its shortest bond (to F)", "isotope": "53Cr", "quadrupole_coupling_size_MHz": 39.9, "highest_NQR_line_MHz": 20.0}, "F1": {"Vzz_1e21_V_per_m2": 0.56, "asymmetry": 0.09}, "F2": {"Vzz_1e21_V_per_m2": 8.86, "asymmetry": 0.45}, "F3": {"Vzz_1e21_V_per_m2": 9.33, "asymmetry": 0.4}}}, "ground_state": {"method": "r²SCAN+U", "program": "dft", "energy_above_hull_meV_per_atom": 0, "magnetic_order": "ferromagnetic", "kind_of_order_is_decided_in_this_method": false}, "notes_on_the_results": {"notes": ["Among the atoms of Cr, Vzz lies along 2 different directions.", "By Löwdin's projections, Cr's d orbitals hold 3.94 electrons, and dxy + dx²−y² − (dxz + dyz)/2 − dz² is +0.46, with z along the axis of Vzz. These counts move charge from anions to cations, so they compare only between sites with like neighbours, and to about 0.03 electron. A positive imbalance makes Vzz more positive, but uneven p orbitals, which aren't counted, often outweigh it.", "The remaining notes are on the crystal's structure and ground state.", "The crystal's structure is within 0.1 Å of space group P4/mbm.", "The crystal's relaxation began in space group P4/mbm with 22 atoms in the primitive cell, and didn't keep that symmetry.", "The magnetic order is undecided, since the lowest states are too close to rank with confidence.", "The electrons with a U may settle in several states, and this is the lowest that a search found in this cell."]}, "run_times": {"this_property": ["r²SCAN+U single point with electric field gradients (22 atoms, 96 k-points, spin-polarised): 70 s on 16 vCPUs (Intel Xeon).", "r²SCAN+U single point (22 atoms, 96 k-points, spin-polarised): 80 s on 16 vCPUs (Intel Xeon).", "Together these used 40 vCPU-minutes."]}}